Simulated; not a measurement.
{"formula": "LaInO3", "space_group": "P6_3cm", "property": "lattice thermal conductivity", "of": {"temperature_K": 600}, "method": {"name": "the phonons' Boltzmann equation with three-phonon, four-phonon and isotope scattering, and wave-like tunnelling between branches, on forces from r²SCAN", "program": "The DFT code, phono3py 4.13 and FourPhonon 1.3, with our own scripts for the force constants", "known_error": "In our test of r²SCAN near 300 K on 7 crystals with such strongly damped phonons, it was typically a factor of 1.4 from the measured value, and mostly too low."}, "notes": ["The crystal is taken as perfectly ordered, and any mixing of its elements on one kind of site, as in a solid solution, would usually lower the conductivity, and greatly if their masses differ widely.", "The conductivity is a mean over directions, for the perfect lattice as it is at 0 K, whether or not that survives to this temperature.", "The force constants were fitted to the forces in 48 randomly displaced supercells, with Born charges found by perturbation theory with r²SCAN.", "The strongest bonds set the cubic forces' share, which says little of a loosely held atom.", "The carriers' medians are weighted by the heat that each mode carries, and that of the free path needn't be the product of the other two. These medians follow whichever modes still carry the heat, so more scattering can raise them.", "Branches are counted from the lowest at each wavevector.", "The phonons' mesh has 147 wavevectors, and a listed mode's share of the heat is that of all its equivalent wavevectors together. The modes nearest Γ also stand for the longer waves that the mesh misses, so their shares, and those of the lowest frequencies, depend on the mesh.", "Tunnelling between branches is in the conductivity, and is left out of the shares of the heat and of the medians.", "The grains' walls are taken to scatter every phonon. The values by axis within one grain have the bulk crystal's tunnelling.", "An element's sites are numbered in the order in which the structure lists them.", "Wavevectors q are in the reciprocal axes of the conventional cell.", "The remaining notes are on the crystal's structure and ground state.", "The gap in r²SCAN is typically 20 to 30% too narrow, by our tests."], "caution": "Some of these results are doubtful; see the notes after them.", "structure": {"cell": {"a": 6.61, "c": 12.437}, "sites": [["La", "2a", 0, 0, 0], ["La", "4b", "1/3", "2/3", 0.0302], ["In", "6c", 0.3337, 0, 0.2682], ["O", "2a", 0, 0, 0.2886], ["O", "4b", "1/3", "2/3", 0.2524], ["O", "6c", 0.3136, 0, 0.1012], ["O", "6c", 0.3531, 0, 0.4347]], "relaxed_in": "r²SCAN", "starting_structure": "a calculated one from the Alexandria database"}, "values": {"conductivity_W_per_m_K": 5.6, "conductivity_by_axis_W_per_m_K": {"a": 5.5, "b": 5.5, "c": 5.9}, "isotopically_pure_conductivity_W_per_m_K": 5.6, "conductivity_in_100_nm_grains_W_per_m_K": 3.3, "conductivity_by_axis_within_one_100_nm_grain_W_per_m_K": {"a": 3.3, "b": 3.3, "c": 3.5}, "frequency_below_which_heat_is_carried_in_100_nm_grains_cm-1": {"50%": 63, "90%": 140}, "percent_of_heat_by_the_lowest_three_branches_in_100_nm_grains": 51, "lattice_thermal_diffusivity_mm2_per_s": 2.2, "isochoric_heat_capacity_MJ_per_m3_K": 2.51, "heat_carriers": {"median_free_path_nm": 69, "median_speed_km_per_s": 2.8, "median_lifetime_ps": 23, "percent_of_heat_capacity_that_carries_half_the_heat": 0.43}, "frequency_below_which_heat_is_carried_cm-1": {"50%": 46, "90%": 115}, "percent_of_heat_by_frequency_cm-1": {"0 to 40": 41, "40 to 60": 27, "60 to 80": 12, "80 to 100": 5, "100 to 120": 6, "120 to 140": 4, "140 to 160": 1, "over 160": 4}, "percent_of_heat_by_branch": {"1": 29, "2": 26, "3": 15, "4": 3, "5": 0, "6": 2, "7 to 90": 26}, "modes_that_carry_the_most_heat": [{"branch": 1, "at": "q = (1/7, 0, 0)", "equivalent_wavevectors": 6, "frequency_cm-1": 23, "speed_km_per_s": 2.8, "lifetime_ps": 110, "percent_of_heat": 10.9}, {"branch": 3, "at": "q = (1/7, 0, 0)", "equivalent_wavevectors": 6, "frequency_cm-1": 46, "speed_km_per_s": 5.4, "lifetime_ps": 25, "percent_of_heat": 8.8}, {"branch": 2, "at": "q = (1/7, 0, 0)", "equivalent_wavevectors": 6, "frequency_cm-1": 26, "speed_km_per_s": 3.0, "lifetime_ps": 66, "percent_of_heat": 7.4}, {"branch": 2, "at": "q = (1/7, 0, 1/3)", "equivalent_wavevectors": 12, "frequency_cm-1": 36, "speed_km_per_s": 2.9, "lifetime_ps": 36, "percent_of_heat": 7.1}, {"branch": 7, "at": "q = (1/7, 0, 1/3)", "equivalent_wavevectors": 12, "frequency_cm-1": 70, "speed_km_per_s": 5.4, "lifetime_ps": 7.6, "percent_of_heat": 5.2}, {"branch": 1, "at": "q = (1/7, 0, 1/3)", "equivalent_wavevectors": 12, "frequency_cm-1": 33, "speed_km_per_s": 2.6, "lifetime_ps": 28, "percent_of_heat": 4.7}, {"branch": 1, "at": "q = (0, 0, 1/3)", "equivalent_wavevectors": 2, "frequency_cm-1": 27, "speed_km_per_s": 3.0, "lifetime_ps": 87, "percent_of_heat": 4.1}, {"branch": 2, "at": "q = (0, 0, 1/3)", "equivalent_wavevectors": 2, "frequency_cm-1": 27, "speed_km_per_s": 3.0, "lifetime_ps": 87, "percent_of_heat": 4.1}], "heat_capacity_weighted_anharmonic_linewidth_percent_of_frequency": 5.6, "cubic_forces_at_classical_thermal_displacements_percent_of_harmonic": 25, "four_phonon_percent_of_heat_carrying_phonons_scattering": 12, "tunnelling_percent_of_conductivity": 11}, "ground_state": {"method": "r²SCAN", "program": "dft", "energy_above_hull_meV_per_atom": 25, "magnetic_order": "none"}, "notes_on_the_results": {"notes": ["The conductivity would be 15% higher without four-phonon scattering, and unchanged in the relaxation-time approximation.", "Our own correction for the longest sound waves, which phono3py's mesh samples poorly, gives 20% of the conductivity.", "Tunnelling isn't calculated again for the mean values without four-phonon scattering, with one isotope of each element and in grains, but is held at 0.63 W/(m K).", "By the fitted force constants, the lowest optical mode at Γ is 64 cm⁻¹, moving the atoms mostly along c, with 86% of its kinetic energy on La (86% on La2) and 14% on O; and the lowest mode of the waves that double the cell, at A, is 40 cm⁻¹, moving the atoms mostly perpendicular to c, with 48% of its kinetic energy on La (32% on La2 and 16% on La1), 37% on In and 14% on O.", "At 600 K its phonons are strongly damped. Heat then also shifts their frequencies, which is left out, and can change the value by a third or more.", "A separate calculation of its harmonic spectrum, by frozen waves, found no imaginary mode at its own wavevectors.", "The remaining notes are on the crystal's structure and ground state.", "The crystal lies 25 meV per atom above another structure of this formula, a measured one (COD 2013696) in space group Pnma."]}, "run_times": {"this_property": ["Drawing of randomly displaced supercells: 2 s on 4 vCPUs (AMD EPYC).", "r²SCAN single point, 52 runs: from 9 s (90 atoms, 2 k-points) to 33 s (150 atoms, 4 k-points) on 16 vCPUs (AMD EPYC), summing to 17 min.", "r²SCAN DFPT permittivity and Born charges with their ground state (30 atoms, 48 k-points, further k-points of its own for the field's response): 41 s on 16 vCPUs (AMD EPYC).", "phono3py and FourPhonon, phonon Boltzmann transport with three-phonon scattering and randomly sampled four-phonon processes, after a fit of force constants to given forces (30 atoms, 147 three-phonon q-points): 5.0 min on 16 vCPUs (AMD EPYC).", "Together these used 6.0 vCPU-hours."]}}